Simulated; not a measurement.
{"formula": "CdBeTe2", "space_group": "Pmn2_1", "property": "large polarons", "method": {"name": "r²SCAN+rVV10, by Fröhlich's model and Feynman's solution of it, from the band masses, the Born charges and the vibrations at Γ, with the response to a field in r²SCAN", "program": "dft", "known_error": "In our tests on six simple semiconductors and halides, the electrons' coupling lay within 20% of the value that follows from measurements in five (listed by Devreese, arXiv:cond-mat/0004497) and was half of it in CuCl (whose measured phonon we took from memory), and holes, edges of d or f bands and compounds of Pb, Bi or Po weren't tested."}, "notes": ["Spin–orbit coupling is left out. Where an edge is made of the levels of Te, other than s levels, it can change that carrier's mass severalfold, and the other values change with the mass.", "Masses are in electron masses, at the polar phonons' energy from each band edge, and α is the Fröhlich coupling. The model leaves out short-range forces, which can trap a carrier whatever its α.", "Here k is in the reciprocal vectors of the cell that is given.", "The remaining notes are on the crystal's structure and ground state.", "The gap in r²SCAN+rVV10 is typically 20 to 30% too narrow, by our tests.", "With spin–orbit coupling a gap in r²SCAN+rVV10 is usually too narrow, so it needn't be nearer the real one than the gap without."], "structure": {"cell": {"a": 4.235, "b": 8.678, "c": 6.062}, "sites": [["Cd", "2a", 0, 0.1442, 0], ["Be", "2a", 0, 0.6098, -0.0005], ["Te", "2a", 0, 0.4031, 0.277], ["Te", "2a", 0, 0.8522, 0.2005]], "relaxed_in": "r²SCAN+rVV10", "starting_structure": "a calculated one from the Alexandria database"}, "values": {"electron_frohlich_coupling": 0.548, "electron_polaron_binding_meV": 15, "electron_polaron_mass_m_e": 0.42, "hole_frohlich_coupling": 0.766, "hole_polaron_binding_meV": 21, "hole_polaron_mass_m_e": 0.61, "mean_longitudinal_polar_phonon_meV": 27}, "ground_state": {"method": "r²SCAN+rVV10", "program": "dft", "energy_above_hull_meV_per_atom": 39, "magnetic_order": "none"}, "notes_on_the_results": {"notes": ["ε∞ is 7.35 and ε₀ is 9.82, and 1/ε∞ − 1/ε₀, as a mean over directions, is 0.0343. The longitudinal polar modes that screen most lie between 11 and 57 meV. One mean stands for them only roughly.", "Electrons, at Γ: the conductivity mass is 0.37, and α uses ⟨√m⟩² = 0.44. Summed over the polar modes, α is 0.55, and with a mean phonon of 27 meV the length √(ħ/2mω) is 17.9 Å. The polaron is bound by 14.8 meV, and its mass is 0.42. With the band's anisotropy, the coupling adds to the polaron's mass, to first order, as α = 0.66 would in a round band. By direction and band, the masses run from about 0.19 to 1.4 or more, so one mass stands for them only roughly.", "Holes, at the zone-boundary point k = (0, 0.5, 0): the conductivity mass is 0.49, and α uses ⟨√m⟩² = 0.93. Summed over the polar modes, α is 0.77, and with a mean phonon of 27 meV the length √(ħ/2mω) is 12.3 Å. The polaron is bound by 20.9 meV, and its mass is 0.61. With the band's anisotropy, the coupling adds to the polaron's mass, to first order, as α = 1.24 would in a round band. By direction and band, the masses run from about 0.22 to 58 or more, so one mass stands for them only roughly. The band is no ellipsoid, and by a rough estimate its warping could change the polaron's mass by a tenth to a fifth.", "Each band within 0.12 eV of an edge is calculated out to 0.4 Å⁻¹ from it, and interpolated smoothly between the calculated directions. The conductivity mass is from the carriers' mean squared speed in those bands, by Boltzmann's weights. Their kT is set to two fifths of the phonons' energy, so that a parabolic band's current would be carried at that energy.", "For the coupling and the range of masses, a band is taken as a parabola in each direction, which understates α and the polaron's mass where it flattens further out. Where it doesn't reach the phonons' energy, the parabola is fitted where it comes nearest to that, and is rough. In the coupling, a split-off band counts by its Boltzmann factor at 300 K, or is left out if it's over 0.04 eV away and flat in some direction. A polaron's mass is the conductivity mass times the factor that Feynman's whole solution gives for the ellipsoid that best fits its band.", "The remaining notes are on the crystal's structure and ground state.", "Another structure of this formula, one built by analogy in space group I-42d, lies 21 meV per atom below the crystal."]}, "run_times": {"this_property": ["r²SCAN+rVV10 finite-difference Γ-point phonons with their ground state (8 atoms, 105 k-points): 2.1 min on 16 vCPUs (Intel Xeon).", "r²SCAN DFPT permittivity and Born charges with their ground state (8 atoms, 105 k-points, 192-point k-mesh for the density and further k-points of its own for the field's response): 61 s on 16 vCPUs (Intel Xeon).", "r²SCAN+rVV10 single point with band energies, 2 runs (8 atoms, 54 k-points, bands at 56 k-points): 32 s each on 4 vCPUs (Intel Xeon).", "r²SCAN+rVV10 single point with band energies (8 atoms, 54 k-points, bands at 169 k-points): 77 s on 4 vCPUs (Intel Xeon).", "Together these used 59 vCPU-minutes."]}}